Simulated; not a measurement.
{"formula": "SrSnN2", "space_group": "I-42d", "property": "infrared spectrum", "method": {"name": "r²SCAN, from the harmonic vibrations at Γ and the Born charges", "program": "dft", "known_error": "In our tests of r²SCAN on 200 measured infrared and Raman lines of 41 crystals, half of the frequencies were within 1.6% and nine in ten within 7%, soft ones worst, but no intensity was compared with a measurement."}, "notes": ["By symmetry, the optical modes are A1 + 3B1, seen in Raman spectra alone; 3B2 + 6E, seen in both Raman and infrared spectra; and 2A2, seen in neither.", "Only a few kinds of bond are examined in naming a mode's motion, so it may also stretch others.", "The lines are at their harmonic, transverse frequencies. Stability away from Γ wasn't calculated. Intensities are areas, averaged over directions and for a mole of the formula as it's written. A relative one has the largest as 100, and is null where symmetry forbids the line. Brackets give the direction of the field that is absorbed. Only the main shares of the kinetic energy are given.", "The values leave out spin–orbit coupling.", "The remaining notes are on the crystal's structure and ground state.", "The gap in r²SCAN is typically 20 to 30% too narrow, by our tests."], "caution": "Some of these results are doubtful; see the notes after them.", "structure": {"cell": {"a": 5.926, "c": 7.742}, "sites": [["Sr", "4a", 0, 0, 0], ["Sn", "4b", 0, 0, 0.5], ["N", "8d", 0.3167, 0.25, 0.125]], "relaxed_in": "r²SCAN", "starting_structure": "a calculated one from the Alexandria database"}, "values": {"infrared_active_lines": 9, "strongest_line_cm-1": 479, "its_intensity_km_per_mol": 1858, "total_intensity_km_per_mol": 3936, "highest_polar_longitudinal_frequency_cm-1": 698, "lines": [{"frequency_cm-1": 112, "symmetry": "B2 (∥ c)", "relative_intensity": 6, "raman_active": true, "kinetic_energy": "Sr 63%, Sn 28%"}, {"frequency_cm-1": 121, "symmetry": "B1", "relative_intensity": null, "raman_active": true, "kinetic_energy": "Sr 100%"}, {"frequency_cm-1": 159, "symmetry": "E (⊥ c)", "relative_intensity": 4, "raman_active": true, "kinetic_energy": "Sr 63%, Sn 34%"}, {"frequency_cm-1": 164, "symmetry": "E (⊥ c)", "relative_intensity": 0, "raman_active": true, "kinetic_energy": "Sr 94%"}, {"frequency_cm-1": 198, "symmetry": "B1", "relative_intensity": null, "raman_active": true, "kinetic_energy": "Sn 98%"}, {"frequency_cm-1": 204, "symmetry": "E (⊥ c)", "relative_intensity": 3, "raman_active": true, "kinetic_energy": "Sn 90%"}, {"frequency_cm-1": 234, "symmetry": "E (⊥ c)", "relative_intensity": 11, "raman_active": true, "kinetic_energy": "N 97%"}, {"frequency_cm-1": 258, "symmetry": "B2 (∥ c)", "relative_intensity": 32, "raman_active": true, "kinetic_energy": "N 83%, Sn 17%"}, {"frequency_cm-1": 267, "symmetry": "A2", "relative_intensity": null, "raman_active": false, "kinetic_energy": "N 100%"}, {"frequency_cm-1": 479, "symmetry": "E (⊥ c)", "relative_intensity": 100, "raman_active": true, "kinetic_energy": "N 86%", "motion": "stretches Sn–N"}, {"frequency_cm-1": 492, "symmetry": "A1", "relative_intensity": null, "raman_active": true, "kinetic_energy": "N 100%"}, {"frequency_cm-1": 530, "symmetry": "B1", "relative_intensity": null, "raman_active": true, "kinetic_energy": "N 98%", "motion": "stretches Sn–N"}, {"frequency_cm-1": 604, "symmetry": "B2 (∥ c)", "relative_intensity": 22, "raman_active": true, "kinetic_energy": "N 96%", "motion": "stretches Sn–N"}, {"frequency_cm-1": 641, "symmetry": "E (⊥ c)", "relative_intensity": 33, "raman_active": true, "kinetic_energy": "N 95%", "motion": "stretches Sn–N"}, {"frequency_cm-1": 676, "symmetry": "A2", "relative_intensity": null, "raman_active": false, "kinetic_energy": "N 100%", "motion": "stretches Sn–N"}]}, "ground_state": {"method": "r²SCAN", "program": "dft", "energy_above_hull_meV_per_atom": 0, "magnetic_order": "none"}, "notes_on_the_results": {"notes": ["The Born charges, as means over directions and each element's atoms, are 2.43 for Sr, 3.25 for Sn and −2.84 for N. A line's dipole needn't follow from the mean Born charges, since their principal values run from −3.41 to −2.29 for N.", "In this method a strain lowers the structure's energy, so it is mechanically unstable, and these values are for it undistorted."]}, "run_times": {"this_property": ["r²SCAN DFPT Γ-point phonons, permittivity and Born charges with their ground state (8 atoms, 5×5×5 k-mesh, further k-points of its own for the field's response): 35 s on 16 vCPUs (Intel Xeon)."]}}